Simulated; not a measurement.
{"formula": "BaGe2As2", "space_group": "P4_2mc", "property": "phonon spectrum", "method": {"name": "harmonic phonons by finite displacements in r²SCAN+rVV10", "program": "The DFT code for the forces and phonopy 4.13 for the interpolation, with our own scripts for the force constants and sums", "known_error": "In our tests of r²SCAN on insulators without moments, the highest optical frequency at Γ, without any longitudinal shift, was typically 1.3% from the measured one (91 crystals) and the entropy at 298 K 1.2% (62), with nine in ten within about 6 and 4%, but one soft polar mode was 30% too low."}, "notes": ["The force constants are from frozen waves at 6 distinct wavevectors, on a superlattice that is at least 15 Å across.", "The LO–TO splitting is from Born charges and ε∞ found by perturbation theory with r²SCAN.", "The sums over the modes are given whether or not the crystal survives to each temperature, and leave out anharmonicity and thermal expansion.", "An instability between the calculated wavevectors could be missed, as could a weak one to a uniform strain.", "The Debye temperature is that of a Debye spectrum with the same mean frequency, and can lie far from the usual one, which rests on the sound waves.", "The dispersion's lines are in the reciprocal axes of the conventional cell, and run from Γ up to the wave that doubles the primitive cell. A point with * is interpolated, which is least sure for the lowest branches, and can make a real mode imaginary. At ζ = 0 the longitudinal modes have their shift for that direction."], "caution": "The crystal's structure or ground state is in some doubt; see the notes after the results.", "values": {"has_imaginary_modes": false, "highest_frequency_cm-1": 278, "optical_frequencies_at_gamma_cm-1": [50, 50, 57, 57, 60, 67, 67, 68, 75, 76, 78, 78, 78, 79, 82, 82, 88, 88, 98, 98, 99, 102, 112, 118, 118, 120, 122, 125, 125, 127, 131, 134, 134, 150, 153, 175, 187, 203, 203, 224, 224, 233, 241, 242, 249, 254, 254, 254, 257, 261, 261, 266, 266, 268, 272, 272, 278], "frequencies_at_zone_boundary_cm-1": {"X": [38, 44, 44, 46, 49, 51, 60, 62, 62, 70, 70, 72, 74, 76, 79, 84, 85, 87, 90, 91, 92, 93, 95, 108, 110, 110, 113, 116, 118, 122, 123, 123, 125, 128, 128, 136, 151, 158, 177, 180, 202, 215, 219, 224, 233, 239, 242, 251, 252, 254, 257, 257, 262, 263, 265, 266, 269, 272, 273, 274], "Z": [42, 42, 45, 45, 48, 48, 55, 55, 64, 64, 74, 74, 76, 76, 81, 81, 84, 84, 87, 87, 91, 91, 96, 96, 100, 100, 116, 116, 118, 118, 126, 126, 135, 135, 137, 137, 155, 155, 183, 183, 202, 202, 223, 223, 237, 237, 252, 252, 253, 253, 257, 257, 259, 259, 268, 268, 272, 272, 272, 272], "R": [45, 48, 48, 48, 50, 50, 52, 57, 64, 69, 72, 72, 76, 78, 80, 81, 84, 85, 91, 96, 97, 98, 101, 102, 105, 108, 111, 112, 118, 120, 124, 124, 127, 129, 131, 135, 149, 157, 178, 179, 200, 215, 220, 223, 233, 239, 241, 251, 253, 255, 257, 259, 261, 263, 266, 270, 270, 270, 271, 271], "M": [47, 47, 50, 51, 51, 57, 59, 60, 63, 67, 74, 75, 75, 83, 83, 83, 87, 91, 91, 92, 99, 99, 101, 106, 106, 112, 113, 114, 114, 117, 117, 121, 121, 122, 127, 141, 150, 160, 177, 177, 206, 214, 219, 219, 236, 236, 239, 243, 253, 258, 258, 259, 262, 262, 263, 263, 269, 270, 274, 274], "A": [51, 51, 54, 54, 56, 56, 64, 64, 70, 70, 71, 71, 72, 72, 74, 74, 88, 88, 93, 93, 103, 103, 106, 106, 109, 109, 112, 112, 118, 118, 121, 121, 124, 124, 131, 131, 152, 152, 175, 175, 212, 212, 219, 219, 236, 236, 241, 241, 257, 257, 259, 259, 264, 264, 267, 267, 267, 267, 272, 272]}, "dispersion_cm-1": {"(ζ, 0, 0)": {"ζ = 0": [0, 0, 0, 50, 50, 57, 57, 60, 67, 68, 70, 75, 76, 77, 78, 78, 79, 82, 82, 88, 90, 98, 99, 100, 102, 112, 118, 120, 122, 122, 125, 125, 127, 131, 134, 141, 150, 153, 175, 187, 203, 204, 224, 224, 233, 241, 242, 249, 254, 254, 254, 257, 261, 266, 266, 268, 270, 272, 272, 278], "ζ = 1/4*": [22, 25, 45, 49, 51, 53, 59, 61, 61, 63, 71, 71, 74, 75, 78, 83, 83, 85, 86, 89, 90, 96, 98, 103, 107, 113, 118, 118, 121, 121, 123, 125, 126, 130, 131, 137, 151, 155, 176, 184, 203, 209, 221, 224, 233, 240, 242, 250, 253, 254, 256, 258, 260, 265, 265, 268, 269, 272, 273, 276], "ζ = 1/2": [38, 44, 44, 46, 49, 51, 60, 62, 62, 70, 70, 72, 74, 76, 79, 84, 85, 87, 90, 91, 92, 93, 95, 108, 110, 110, 113, 116, 118, 122, 123, 123, 125, 128, 128, 136, 151, 158, 177, 180, 202, 215, 219, 224, 233, 239, 242, 251, 252, 254, 257, 257, 262, 263, 265, 266, 269, 272, 273, 274]}, "(ζ, ζ, 0)": {"ζ = 0": [0, 0, 0, 50, 50, 57, 57, 60, 67, 68, 70, 75, 76, 77, 78, 78, 79, 82, 82, 88, 90, 98, 99, 100, 102, 112, 118, 120, 122, 122, 125, 125, 127, 131, 134, 141, 150, 153, 175, 187, 203, 204, 224, 224, 233, 241, 242, 249, 254, 254, 254, 257, 261, 266, 266, 268, 270, 272, 272, 278], "ζ = 1/4*": [34, 37, 48, 49, 55, 56, 58, 61, 62, 64, 68, 72, 73, 78, 81, 82, 84, 86, 88, 92, 92, 95, 97, 105, 109, 111, 117, 118, 118, 120, 123, 123, 125, 127, 131, 137, 153, 154, 176, 181, 205, 210, 220, 222, 233, 239, 242, 249, 252, 256, 256, 259, 262, 264, 265, 265, 270, 272, 273, 274], "ζ = 1/2": [47, 47, 50, 51, 51, 57, 59, 60, 63, 67, 74, 75, 75, 83, 83, 83, 87, 91, 91, 92, 99, 99, 101, 106, 106, 112, 113, 114, 114, 117, 117, 121, 121, 122, 127, 141, 150, 160, 177, 177, 206, 214, 219, 219, 236, 236, 239, 243, 253, 258, 258, 259, 262, 262, 263, 263, 269, 270, 274, 274]}, "(0, 0, ζ)": {"ζ = 0": [0, 0, 0, 50, 50, 57, 57, 60, 67, 67, 68, 75, 77, 77, 78, 78, 79, 82, 82, 88, 88, 98, 98, 99, 102, 112, 118, 118, 120, 125, 125, 127, 131, 134, 134, 137, 150, 154, 175, 191, 203, 203, 224, 224, 233, 241, 246, 249, 254, 254, 254, 257, 261, 261, 266, 268, 268, 272, 272, 278], "ζ = 1/4*": [24, 24, 39, 49, 49, 53, 53, 62, 62, 63, 68, 76, 76, 78, 79, 80, 80, 84, 84, 90, 90, 98, 99, 99, 99, 108, 115, 117, 117, 119, 126, 126, 134, 134, 137, 137, 152, 154, 177, 189, 203, 203, 223, 223, 234, 240, 248, 250, 254, 255, 255, 256, 260, 260, 267, 268, 269, 272, 272, 276], "ζ = 1/2": [42, 42, 45, 45, 48, 48, 55, 55, 64, 64, 74, 74, 76, 76, 81, 81, 84, 84, 87, 87, 91, 91, 96, 96, 100, 100, 116, 116, 118, 118, 126, 126, 135, 135, 137, 137, 155, 155, 183, 183, 202, 202, 223, 223, 237, 237, 252, 252, 253, 253, 257, 257, 259, 259, 268, 268, 272, 272, 272, 272]}}, "density_of_states": {"bin_width_cm-1": 20, "percent_of_modes": [0, 1, 11, 12, 14, 11, 11, 3, 3, 1, 4, 6, 10, 13]}, "mean_frequency_cm-1": 147, "mean_frequency_by_element_cm-1": {"Ba": 73, "Ge": 181, "As": 150}, "debye_temperature_of_the_mean_frequency_K": 282, "widest_gap_cm-1": 15, "branch_groups": [{"branches": 36, "range_cm-1": [0, 141], "kinetic_energy_percent": {"As": 40, "Ba": 33, "Ge": 27}}, {"branches": 2, "range_cm-1": [149, 160], "kinetic_energy_percent": {"As": 52, "Ge": 45}}, {"branches": 2, "range_cm-1": [175, 191], "kinetic_energy_percent": {"Ge": 57, "As": 42}}, {"branches": 4, "range_cm-1": [200, 224], "kinetic_energy_percent": {"As": 60, "Ge": 40}}, {"branches": 16, "range_cm-1": [233, 278], "kinetic_energy_percent": {"Ge": 67, "As": 33}}], "zero_point_energy_meV_per_atom": 27.4, "vibrational_free_energy_meV_per_atom": {"50 K": 26, "100 K": 21, "200 K": -2, "298 K": -37, "600 K": -185, "1000 K": -442}, "vibrational_entropy_J_per_K_mol_atoms": {"50 K": 5.7, "100 K": 15.0, "200 K": 28.9, "298 K": 38.1, "600 K": 55.1, "1000 K": 67.7}, "isochoric_heat_capacity_J_per_K_mol_atoms": {"50 K": 9.7, "100 K": 17.2, "200 K": 22.3, "298 K": 23.7, "600 K": 24.6, "1000 K": 24.8}, "isochoric_specific_heat_at_298_K_J_per_g_K": 0.274, "mean_on_site_force_constant_N_per_m": {"Ba": 49, "Ge": 168, "As": 122}, "rms_displacement_along_one_axis_at_298_K_Å": {"Ba": 0.118, "Ge": 0.092, "As": 0.098}, "rms_displacement_along_one_axis_at_0_K_Å": {"Ba": 0.044, "Ge": 0.042, "As": 0.044}, "rms_displacement_by_axis_at_298_K_Å": {"Ba": {"c": 0.112, "perpendicular to c": 0.121}, "Ge": {"c": 0.092, "perpendicular to c": 0.092}, "As": {"c": 0.106, "perpendicular to c": 0.094}}}, "structure": {"cell": {"a": 7.815, "c": 8.663}, "sites": [["Ba", "2a", 0, 0, 0], ["Ba", "2c", 0, 0.5, 0.023], ["Ge", "4e", 0.1633, 0.5, 0.6076], ["Ge", "4e", 0.3346, 0.5, 0.3673], ["As", "8f", 0.2307, 0.2457, 0.7555]], "relaxed_in": "r²SCAN+rVV10", "starting_structure": "a measured one from the Crystallography Open Database"}, "ground_state": {"method": "r²SCAN+rVV10", "program": "dft", "energy_above_hull_meV_per_atom": 0, "magnetic_order": "none"}, "notes_on_the_results": {"notes": ["The optical frequencies at Γ are without the shift of the longitudinal modes, which takes none above the highest.", "The zone's boundary is listed only where a wave doubles the cell. The softest mode there has 36% of its kinetic energy on Ge, 36% on Ba and 28% on As, and moves the atoms mostly perpendicular to c. Ba moves furthest.", "The remaining notes are on the crystal's structure and ground state.", "In r²SCAN+rVV10, a gap as narrow as this crystal's is often half the real one, or less."]}, "run_times": {"this_property": ["r²SCAN+rVV10 single point, 80 runs: from 20 s (20 atoms, 128 k-points) to 2.3 min (40 atoms, 64 k-points) on 16 vCPUs, summing to 1.8 h.", "r²SCAN DFPT permittivity and Born charges with their ground state (20 atoms, 5×5×5 k-mesh, further k-points of its own for the field's response): 3.7 min on 16 vCPUs (AMD EPYC).", "phonopy, phonon spectrum and thermal properties from given force constants (20 atoms): 4 s on 4 vCPUs (Intel Xeon).", "phonopy, phonon density of states from given force constants (20 atoms): 1 s on 4 vCPUs (Intel Xeon).", "phonopy, phonon dispersion from given force constants (20 atoms): 1 s on 4 vCPUs (Intel Xeon).", "Together these used 29 vCPU-hours."]}}